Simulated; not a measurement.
{"film": "amorphous In–Ga–Zn oxide (In:Ga:Zn = 2:3:1)", "defect": "a proton", "series": "Protons in whole cells of amorphous In–Ga–Zn oxides, from film to film", "method": "Plane-wave PAW DFT in our DFT code, at the one k-point (¼, ¼, ¼) and at the film's own fixed lattice. r²SCAN found the structures, with the middle of a smooth cutoff at 330 eV in the searches and then at 540 eV. HSE06, DD-PBE0 and HISS are single points at those structures, at 510 eV. DD-PBE0 has 1/ε∞ = 0.282 of exact exchange, by the film's calculated ε∞, and HISS is a double range-separated hybrid. An even number of electrons was relaxed without spin, and then tested for a lower magnetic state in r²SCAN, but not in the hybrids. \"HSE06, relaxed\" has each structure converged again in HSE06. The search alone was at the k-point (½, ½, ½). A site is named by the metals about its O in the perfect film. The proton was relaxed from three starts on every O, and from more on the lower ones, with no anneal of the film. The hydride was relaxed in holes throughout the cell, and again about the lowest. A minimum or a hop wasn't kept if its atoms that move over 0.5 Å are 20 or more, and form a chain across the cell, and so join their own images. A glass can relax for good when it's disturbed. So at low or limiting minima the defect was undone and the film relaxed, and any gain of over 0.05 eV was added back there, and at each minimum that is nearer to that film than to the first. That test can miss a gain, so a low site may still owe some of its depth to one. It can also find a gain that a form hadn't taken, which puts that form too high. H⁻ was also searched at a few single sites of the same cell, at (¼, ¼, ¼) and with its hops. The lowest of those forms count too where, after tests for a chain and for a gain, they lie clearly under the others in r²SCAN or in a hybrid's single point. At −1, H was also searched throughout the cell as a hydroxyl beside two electrons that metals trap, mostly by drawing two metals together as the O between them made way. That search was at (¼, ¼, ¼), and passed over any form whose undoing left the glass itself lower. Each such form has its own correction for images. It had no hops, so how fast it arises is unknown. The table's energies are r²SCAN single points at 540 eV on the search's structures. An O's lowest minimum may also be one that the search for hops came upon, and the low sites were searched hardest. The cell's lowest were relaxed again at 540 eV. A linear fit of ours, of the hybrids' energies to interatomic distances, then picked any further minima of charge +1 that a hybrid might put under the lowest, and up to three of those were converged too. One was passed over if it lay in another relaxed film, or if its own or a neighbour's undoing showed a gain in r²SCAN, or by that fit one of over half its depth in a hybrid. No value is the fit's. A formation energy has the Fermi level at the same method's conduction edge, with the atoms at rest, counts O from ½O₂ and H from ½H₂, and has Kumagai and Oba's correction for a charge's images, as the mean over the cell's converged structures at that charge. The level is the Fermi level at which the lowest forms that were found at the two charges tie, wherever they lie in the cell. It's counted from that edge, so one in the gap is negative. Lengths, charges and harmonic wavenumbers are r²SCAN's. In, Ga and Zn count as bonded to O within 2.65, 2.35 and 2.5 Å, and to H within 2.45, 2.2 and 2.25. A bond to O is broken or made if it passes that by 0.15 Å on both sides.", "film's_making": "The film is modelled by 8 cubic, periodic and stoichiometric cells of 174 atoms, with no surface and no hydrogen of their own. A learned potential cooled each from a melt, at 10 K/ps from 1,900 to 700 K, at no pressure. r²SCAN relaxed the cells to zero pressure, though a cube keeps a shear stress of about 1 GPa, and aged them: it put a vacancy (neutral, and +2) or a proton at each O, or a hydride beside each metal atom, relaxed, undid that and relaxed again, and kept any form that was over 0.04 eV lower with no O–O or metal–metal bond. A wider search can still find lower ones. A sputtered or ALD film isn't made so, and its structure may differ.", "known_errors": "In six cells of different compositions, r²SCAN's search for the proton went on with more starts at every O and about 70% more hops, which lowered the lowest site in one, by 0.06 eV. An anneal by a learned potential, of 32 ps at up to 900 K, then led to a deeper site in two, by 0.12 and 0.18 eV (9 and 15% of the long-range barrier), or in all six, by up to 0.5, if changes that span the cell count. None of those cells was of lowered density. Some of a site's depth in a hybrid may be a gain of the film's that r²SCAN lacks. The remaining tests were of defects at single sites in such films. Forms in five compositions were relaxed again in cells eight times as large, in r²SCAN at the lower cutoff and with no new search. Some bare vacancies then gave their electrons to the band, and fell by 0.4 to 1.5 eV (30% of r²SCAN's gap or more), so the small cell can hold forms that a film wouldn't. They were all three neutral ones whose filled level lay within 0.3 eV of the conduction edge, three of 13 from there to 0.7, and seven of nine at +1 within 0.6, but none of 13 deeper forms. With electrons kept at the defect, 39 levels moved by 0.05 eV (root mean square; 4% of that gap), and 81 formation energies by 0.06, but 20 others, in which more than five atoms move over 0.5 Å, by 0.18 (15%). At the same structures, 16 r²SCAN levels differed in VASP by 0.04 eV, and 40 formation energies by 0.07 (root mean squares; 3 and 5% of the gap). From each method's conduction edge, 29 levels lay on average 0.57 eV higher in r²SCAN than in the RPA with G₀W₀'s edge, and 0.40 higher in HSE06 (19 and 14% of G₀W₀'s gap). DD-PBE0's and HISS's differed from the RPA's by 2 and 5% of it (root mean squares), though their gaps are 17% wider. Those tests were made before the hydroxyl was searched at −1. With about twice the starts its energy stayed within 0.05 eV at 17 of 24 sites, fell at six, by up to 0.3 eV (about 25% of r²SCAN's gap), and rose at one, by 0.4. A site then also starts from the whole cell's other minima, which lowered about one in eight, by a median of 0.3 eV and up to 1.2. Others may be missed by as much. In cells eight times as large, 20 forms with two electrons trapped beside one H were relaxed again too. Five of the nine whose filled level lay over r²SCAN's conduction edge or within 0.3 eV of it gave them to the band, but none of 11 deeper ones. With their electrons kept, their levels moved by 0.05 eV (root mean square; 3% of r²SCAN's gap). With the hydroxyl, 13 r²SCAN levels differed in VASP by 0.02 eV (2% of the gap), and 11 lay on average 0.57 eV over the RPA's, HSE06's 0.36 over, DD-PBE0's 0.04 under and HISS's 0.06 over (19, 12, 1 and 2% of G₀W₀'s gap). The correction for images puts its whole charge at the H, which by a model of two point charges lowers its level by about 0.02 eV.", "lab_check": "We found no measured thermodynamic level or formation energy of this defect in an amorphous film, so those and their trends with composition are unchecked. r²SCAN and HSE06 make H a shallow donor in crystalline ZnO, In₂O₃ and β-Ga₂O₃, as H or muonium is observed to be, while DD-PBE0 and HISS put its (+1/−1) level 0.3 eV under β-Ga₂O₃'s conduction edge. In dense amorphous InGaZnO₄ each method makes the lowest H⁺ stabler than the lowest H⁻ up to the conduction edge, in all eight cells, and in HSE06 no neutral atom was stable at any of 58 sites, as measured carriers and muons imply. A hydroxyl beside two trapped electrons, which was searched after that check, is stabler than the cell's lowest H⁺ at the edge in one of them in DD-PBE0 and HISS, and in none in r²SCAN or HSE06. With no bar set, H⁻'s filled level there (at the 50 or so sites where it stood out from the valence band) was on average 27% shallower in HSE06 than a measured state that grows with H but may be OH's, and 3 to 6% deeper in HISS and DD-PBE0. Five of hydrogen's harmonic wavenumbers in crystalline ZnO and In₂O₃ were 5.3% from measured ones in r²SCAN (root mean square, with the stretches' anharmonicity taken out), which just misses our bar of 5%. HSE06's gap of amorphous InGaZnO₄ is 21% under measured ones, and DD-PBE0's and HISS's are 8 to 9% over.", "cell": {"name": "cell 6", "atoms": "In24 Ga36 Zn12 O102", "side_Å": 13.13, "film's_density_g/cm³": 5.81, "defects_per_cm³": "4e+20"}, "table_in_r²SCAN": {"columns": "the O and its metals; and at its lowest minimum, H's distances to that O and to the next in Å, the furthest move of an atom of the film in Å, and the energy. Energies are in eV, over the table's lowest.", "rows": ["72 InGa2 0.974 2.22 0.2 1.49", "73 InGaZn 0.971 2.39 0.9 1.00", "74 In2GaZn 0.992 1.75 0.8 1.14", "75 In2Ga 0.988 1.82 1.1 0.67", "76 In2Ga2 0.980 2.17 0.4 1.26", "77 Ga3 0.978 2.02 0.2 1.74", "78 Ga3 0.972 2.21 1.0 0.71", "79 In2Ga2 1.013 1.48 1.0 0.98", "80 InGa2 1.070 1.47 0.4 1.39", "81 In2GaZn 1.009 1.64 0.9 0.76", "82 InZn2 0.979 1.99 0.2 0.61", "83 In2Ga 0.974 2.07 1.0 1.02", "84 InGa3 0.979 1.86 1.5 0.78", "85 In2Ga 0.971 2.75 0.2 1.46", "86 InGa2Zn 0.974 2.41 1.1 2.56", "87 GaZn3 0.970 2.55 0.9 1.42", "88 In2Ga2 0.991 1.65 0.4 1.59", "89 Ga2Zn 1.041 1.54 0.5 0.87", "90 InGaZn2 0.975 2.09 1.5 1.17", "91 InGa2 0.975 2.21 0.2 1.35", "92 InGa2 0.971 2.79 0.5 1.48", "93 InGa2 1.011 1.65 0.3 0.80", "94 In3Ga 0.996 1.62 0.5 0.95", "95 In2Zn2 0.970 2.48 1.0 0.90", "96 InGaZn 1.007 1.67 1.1 0.78", "97 InGa3 0.974 1.92 0.8 1.42", "98 In2Ga 0.974 2.00 1.0 0.88", "99 InGaZn 0.994 1.70 0.7 0.40", "100 In2Ga 0.983 2.00 0.4 1.19", "101 InGa2 0.971 2.76 0.2 1.25", "102 Ga2Zn 1.003 2.02 0.4 1.63", "103 InGa2 0.981 2.15 0.8 1.29", "104 In2Ga 0.970 2.26 0.9 1.02", "105 InGa2 0.973 2.40 0.2 1.13", "106 Ga2Zn2 1.028 1.51 0.7 1.51", "107 In2Ga 0.978 2.13 0.2 0.90", "108 InGa2Zn 0.978 2.10 0.8 1.46", "109 InGa2Zn 0.973 2.14 0.7 1.27", "110 InGa2 0.980 2.00 0.7 1.57", "111 InGa2 0.993 1.94 1.1 1.44", "112 InGa2 0.962 2.73 1.1 0.00", "113 In2Ga 0.970 2.51 0.5 0.88", "114 In2Ga 0.990 1.69 0.3 0.86", "115 InGa2 0.969 2.91 0.5 1.08", "116 Ga2Zn 0.974 2.55 0.6 1.47", "117 InGa2 0.975 2.06 0.4 1.30", "118 In2Ga 0.976 2.36 0.7 1.23", "119 In2GaZn 1.009 1.64 0.5 1.58", "120 In3Ga 0.998 1.59 0.3 1.15", "121 InGaZn2 1.025 1.58 0.9 0.83", "122 In2Ga 0.972 2.18 0.2 0.92", "123 InGa2 0.996 1.71 0.5 1.03", "124 InGaZn2 1.051 1.50 0.5 1.45", "125 In2Ga 0.973 2.40 1.0 0.63", "126 Ga3 0.976 2.05 0.7 1.77", "127 In2Ga2 0.979 2.16 0.4 2.18", "128 In2Zn 0.977 2.02 1.2 0.54", "129 Ga3 0.976 2.54 0.6 1.43", "130 InGaZn 1.004 1.72 1.0 0.90", "131 InGaZn 1.005 1.69 0.4 0.68", "132 In2Zn2 0.982 1.85 1.5 0.53", "133 InGa2 0.979 1.99 0.4 0.84", "134 InGaZn 0.988 1.77 1.0 0.36", "135 InGa 0.990 1.76 0.6 0.06", "136 Ga2Zn 1.016 1.59 1.6 0.98", "137 In2Ga 0.995 1.83 0.4 1.30", "138 In2Ga 0.967 2.27 1.2 0.49", "139 InGa2 0.975 2.01 0.7 0.58", "140 In2Ga 1.003 1.68 0.4 1.55", "141 In2Ga 0.976 2.07 0.4 1.38", "142 In3Zn 0.975 1.70 0.5 1.19", "143 InGa2 1.026 1.58 0.3 1.19", "144 InGa2 1.002 1.64 0.4 0.99", "145 InGa2Zn 1.013 1.63 0.5 1.60", "146 In3Ga 1.025 1.44 0.4 0.93", "147 InGa2 1.006 1.72 0.3 0.36", "148 InGa2 0.972 2.25 0.5 1.38", "149 In3Ga 0.980 1.74 0.4 0.96", "150 Ga3 0.971 2.52 0.4 0.68", "152 InGa2 1.024 1.57 1.1 0.51", "153 InGa2 0.976 1.99 0.8 1.24", "154 InGa2 0.989 1.70 1.0 0.26", "155 In2Ga 0.974 2.01 1.3 0.41", "156 InGaZn 0.980 2.00 0.3 1.49", "157 GaZn2 0.968 2.57 0.7 0.71", "158 In2GaZn 0.969 2.20 1.2 0.54", "159 In2GaZn 0.968 2.54 0.7 1.23", "160 In2Ga2 0.999 1.78 0.8 1.07", "161 InGa2 0.984 1.73 0.4 1.06", "162 InGa2Zn 0.966 2.46 1.2 0.70", "163 In2GaZn 0.971 2.23 0.6 1.30", "164 InGa2 1.020 1.57 0.2 0.57", "165 In2Ga 1.020 1.54 0.9 0.52", "166 In2Ga 0.976 2.30 0.5 1.29", "167 InGa2 0.972 2.15 0.2 1.20", "168 InGa2 1.008 1.60 0.6 1.68", "169 InGaZn2 0.996 1.79 1.5 0.83", "170 InGaZn2 0.988 1.90 1.5 0.67", "171 Ga3 0.974 2.42 1.1 0.98", "172 In2GaZn 0.976 1.82 1.2 1.64", "173 Ga2Zn 1.045 1.54 0.6 0.77"], "mean_eV": 1.06, "standard_deviation_eV": 0.43, "mean_by_metals_eV": {"InGaZn": "0.80 at 7 sites", "In2Ga": "0.98 at 19 sites", "InGaZn2": "0.99 at 5 sites", "In3Ga": "1.00 at 4 sites", "InGa2": "1.05 at 27 sites", "Ga2Zn": "1.14 at 5 sites", "In2GaZn": "1.17 at 7 sites", "Ga3": "1.22 at 6 sites", "In2Ga2": "1.42 at 5 sites", "InGa2Zn": "1.52 at 5 sites"}}, "O_on_which_no_minimum_was_kept": {"InGa2": 1}, "cell's_gap_eV": {"r²SCAN": 1.62, "HSE06": 2.73, "HSE06, relaxed": 2.79}, "lowest_at_charge_+1": [{"site": "O 112 (InGa2)", "its_metals_in_the_perfect_film_(and_how_many_O_each_has)": "Ga at 1.84 Å (4 O), Ga at 2.00 Å (5 O), In at 2.08 Å (5 O)", "hydrogen_is": "a hydroxyl", "hydrogen": [{"nearest_O_Å": 0.961, "next_O_Å": 2.72, "between_those_O_Å": 2.77, "nearest_O's_metals": "Ga at 1.95 Å (5 O), In at 2.14 Å (5 O)", "Bader_charge_e": 0.6}], "H's_wavenumbers_cm⁻¹": [3833, 822, 464], "film's_change": {"furthest_move": "Ga by 1.07 Å", "move_over_0.5_Å": "2 Ga and 1 O", "bonds_broken": "2 Ga–O", "bonds_made": "2 Ga–O"}, "atoms_within_3.5_Å_xyz": "H 0.00 0.00 0.00; O 0.91 0.06 -0.30; Ga 2.07 1.60 -0.02; O 0.20 -2.54 -0.94; In 2.12 -1.70 -0.35; O 2.20 1.32 1.78; O -0.36 2.01 -2.50; O 0.71 -0.77 -3.06; O -1.97 2.56 0.78; Ga -0.66 -2.10 -2.52; Ga 1.11 1.04 -3.00; O 0.97 3.23 0.47; O 2.15 2.05 -1.82", "formation_energy_eV": {"r²SCAN": -1.21, "HSE06": -0.93, "HSE06, relaxed": -0.91}}, {"site": "O 112 (InGa2)", "its_metals_in_the_perfect_film_(and_how_many_O_each_has)": "Ga at 1.84 Å (4 O), Ga at 2.00 Å (5 O), In at 2.08 Å (5 O)", "hydrogen_is": "a hydroxyl", "hydrogen": [{"nearest_O_Å": 0.991, "next_O_Å": 1.74, "between_those_O_Å": 2.71, "nearest_O's_metals": "Ga at 1.89 Å (4 O), In at 2.15 Å (4 O)", "Bader_charge_e": 0.62}], "H's_wavenumbers_cm⁻¹": [3203, 1208, 864], "film's_change": {"furthest_move": "Zn by 1.20 Å", "move_over_0.5_Å": "2 Zn, 1 In, 2 O and 1 Ga", "bonds_broken": "1 In–O, 1 Ga–O and 1 Zn–O", "bonds_made": "1 In–O and 2 Zn–O"}, "atoms_within_3.5_Å_xyz": "H 0.00 0.00 0.00; O -0.26 -0.56 -0.77; O 0.85 1.08 1.07; Ga -0.44 0.44 -2.37; Ga 1.46 1.96 -0.46; O 2.57 0.31 -0.61; In 0.81 -2.42 -0.82; Ga 2.41 0.01 1.30; O 0.86 1.74 -2.18; O 1.99 -1.93 0.97; O -0.05 3.34 -0.10", "formation_energy_eV": {"r²SCAN": -1.15, "HSE06": -0.94, "HSE06, relaxed": -0.91}}, {"site": "O 112 (InGa2)", "its_metals_in_the_perfect_film_(and_how_many_O_each_has)": "Ga at 1.84 Å (4 O), Ga at 2.00 Å (5 O), In at 2.08 Å (5 O)", "hydrogen_is": "a hydroxyl", "hydrogen": [{"nearest_O_Å": 0.987, "next_O_Å": 1.74, "between_those_O_Å": 2.7, "nearest_O's_metals": "Ga at 1.85 Å (4 O), In at 2.22 Å (5 O)", "Bader_charge_e": 0.62}], "H's_wavenumbers_cm⁻¹": [3274, 1184, 861], "film's_change": {"furthest_move": "Zn by 1.46 Å", "move_over_0.5_Å": "3 Zn, 1 Ga, 1 In and 5 O", "bonds_broken": "2 In–O, 2 Ga–O and 1 Zn–O", "bonds_made": "2 In–O and 2 Zn–O"}, "atoms_within_3.5_Å_xyz": "H 0.00 0.00 0.00; O -0.33 -0.62 -0.70; O 1.01 1.10 0.90; Ga -0.38 0.32 -2.30; Ga 1.27 2.31 -0.45; In 1.17 -2.23 -0.95; O 2.52 -0.40 -0.88; Ga 2.48 -0.06 1.09; O 0.79 1.77 -2.11; O 2.12 -2.01 1.02", "formation_energy_eV": {"r²SCAN": -1.15, "HSE06": -1.02, "HSE06, relaxed": -1.07}}], "lowest_H⁻_at_charge_−1,_from_176_starts": [{"hydrogen_is": "H on metal", "hydrogen": [{"nearest_O_Å": 2.672, "its_metals": "In at 1.74 Å (4 O)", "Bader_charge_e": -0.36}], "H's_wavenumbers_cm⁻¹": [1709, 670, 395], "film's_change": {"furthest_move": "O by 1.11 Å", "move_over_0.5_Å": "3 O, 2 Ga, 2 Zn and 1 In", "bonds_broken": "3 In–O, 2 Ga–O and 2 Zn–O", "bonds_made": "2 Ga–O and 2 Zn–O"}, "atoms_within_3.5_Å_xyz": "H 0.00 0.00 0.00; In 0.59 0.90 -1.36; O 2.33 1.27 0.33; Zn 1.79 0.36 1.96; O -0.72 -0.04 -2.74; Zn -1.68 -1.42 -1.89; O -0.89 -2.67 -0.72; O 0.01 0.38 2.99; O 2.20 -1.57 1.50; Ga -1.39 -0.86 2.85; O -0.60 -2.38 2.23; O -0.11 2.83 -1.77; O -2.79 -0.10 1.89", "formation_energy_eV": {"r²SCAN": 0.27, "HSE06": -0.11, "HSE06, relaxed": -0.14}, "notes": ["It came from the search at a single site, whose runs are in that one's record.", "The film doesn't go back once this form is undone, but in r²SCAN stays 0.08 eV over where it began, which could hide a gain of its own."]}, {"hydrogen_is": "H on metal", "hydrogen": [{"nearest_O_Å": 2.599, "its_metals": "Zn at 1.77 Å (3 O), In at 1.93 Å (4 O)", "Bader_charge_e": -0.45}], "H's_wavenumbers_cm⁻¹": [1192, 1141, 547], "film's_change": {"furthest_move": "Zn by 0.70 Å", "move_over_0.5_Å": "1 Zn and 1 In", "bonds_broken": "1 In–O and 2 Zn–O", "bonds_made": "1 Zn–O"}, "atoms_within_3.5_Å_xyz": "H 0.00 0.00 0.00; Zn -1.17 -0.93 -0.94; In 1.06 0.75 -1.42; O -0.53 -0.13 -2.54; O 2.52 1.11 0.35; Zn 2.04 0.24 2.05; O -0.80 -2.74 -0.54; O 0.24 0.25 3.07; O 0.32 2.70 -1.74; O -2.58 -0.24 2.05; Ga -1.16 -1.00 2.98; O 2.40 -1.71 1.60; O -3.12 -0.97 -0.78; O -0.39 -2.53 2.37; O 2.49 -0.29 -2.44", "formation_energy_eV": {"r²SCAN": 0.6, "HSE06": 0.33, "HSE06, relaxed": 0.29}}, {"hydrogen_is": "H on metal", "hydrogen": [{"nearest_O_Å": 2.606, "its_metals": "Ga at 1.64 Å (3 O), In at 1.90 Å (4 O)", "Bader_charge_e": -0.46}], "H's_wavenumbers_cm⁻¹": [1764, 991, 636], "film's_change": {"furthest_move": "Zn by 1.14 Å", "move_over_0.5_Å": "3 Zn and 4 O", "bonds_broken": "2 In–O, 2 Ga–O and 5 Zn–O", "bonds_made": "1 In–O, 2 Ga–O and 4 Zn–O"}, "atoms_within_3.5_Å_xyz": "H 0.00 0.00 0.00; Ga 1.21 1.07 0.29; In -1.40 -0.79 1.02; O -0.47 -2.56 0.14; O -0.30 -0.71 -2.52; O 0.37 2.04 1.64; O 1.30 1.91 -1.38; O 2.26 -0.84 -1.25; O 2.50 0.17 1.29; O -2.35 1.14 1.07; Ga 0.00 -2.37 -1.66; O -0.27 -0.43 3.00; In 1.62 0.42 -2.87; O -2.89 0.41 -1.64; Ga -2.70 1.90 -0.59; Zn 1.72 -0.78 2.80; O -1.36 3.20 -0.24", "formation_energy_eV": {"r²SCAN": 0.67, "HSE06": 0.42, "HSE06, relaxed": 0.38}}], "level_(+1/−1)_with_H⁻_alone_at_−1,_from_the_conduction_edge_eV": {"r²SCAN": 0.74, "HSE06": 0.46, "HSE06, relaxed": 0.46}, "lowest_hydroxyls_beside_two_trapped_electrons_at_charge_−1,_from_391_starts": [{"hydrogen_is": "a hydroxyl", "hydrogen": [{"nearest_O_Å": 0.982, "next_O_Å": 1.88, "between_those_O_Å": 2.85, "nearest_O's_metals": "Ga at 1.95 Å (5 O), Zn at 2.01 Å (4 O)", "Bader_charge_e": 0.61}], "trapped_electrons": {"of_the_highest_filled_level": "In with 2 O has 49% (and gains 1.05 e)"}, "H's_wavenumbers_cm⁻¹": [3391, 1062, 799], "film's_change": {"furthest_move": "In by 1.92 Å", "move_over_0.5_Å": "1 In, 3 O, 3 Zn and 1 Ga", "bonds_broken": "3 In–O and 3 Zn–O", "bonds_made": "1 Ga–O and 4 Zn–O"}, "atoms_within_3.5_Å_xyz": "H 0.00 0.00 0.00; O 0.82 -0.47 -0.26; O -1.71 0.66 0.40; Ga 1.30 -0.22 -2.13; Zn 0.71 -2.48 -0.27; Zn -2.63 -0.86 1.04; O 0.42 -1.98 -2.27; Ga -2.58 1.16 -1.15; O 1.11 1.64 -2.43; Zn -1.52 -1.78 -2.17; O -2.01 0.04 -2.49; In -1.35 1.79 2.34", "formation_energy_eV": {"r²SCAN": -0.28, "HSE06": -0.59, "HSE06, relaxed": -0.63}, "notes": ["The film doesn't go back once this form is undone, but in r²SCAN stays 0.16 eV over where it began, which could hide a gain of its own."]}], "that_level_with_the_lower_of_H⁻_and_a_hydroxyl_beside_two_trapped_electrons_eV": {"r²SCAN": 0.47, "HSE06": 0.22, "HSE06, relaxed": 0.22}, "methods_agree_on_that_one's_sign": false, "notes": ["The defect was undone at 48 minima of charge +1, and the film gained under 0.05 eV at each."], "run_times": ["rough r²SCAN relaxations of a search, in our DFT code, 184 runs (174 to 175 atoms): 66 to 3,727 s each on 4 vCPUs (AMD EPYC, Intel Xeon).", "r²SCAN single points at the search's sites, with the search for lower states, in our DFT code, 6 runs (175 atoms): 13 to 105 s each on one H100.", "r²SCAN relaxation and single point, in our DFT code, 12 runs (174 to 175 atoms): 159 to 477 s each on 8 vCPUs (AMD EPYC, Intel Xeon).", "single points in HSE06, DD-PBE0, HISS, with the search for lower states, in our DFT code, 26 runs (174 to 175 atoms): 42 to 103 s each on one H100.", "HSE06 relaxation and single point, in our DFT code, 10 runs (174 to 175 atoms): 24 to 36 s each on one H100.", "single points in r²SCAN, HSE06, DD-PBE0, HISS, with the search for lower states, in our DFT code (174 atoms): 141 s on one H100.", "single points in HSE06, with the search for lower states, in our DFT code (174 atoms): 43 s on one H100.", "the whole cell's rough r²SCAN force constants, by finite differences, in our DFT code, 23 runs (175 atoms): 145 to 264 s each on one H100.", "r²SCAN saddle search and single point, in our DFT code, 16 runs (175 atoms): 221 to 479 s each on 8 vCPUs (AMD EPYC, Intel Xeon).", "HSE06 saddle search and single point, in our DFT code, 15 runs (175 atoms): 32 to 47 s each on one H100.", "the molecule H₂ in each method, in our DFT code (2 atoms): 59 s on one H200.", "r²SCAN force constants by finite differences, in our DFT code, 10 runs (175 atoms): 209 to 679 s each on 8 vCPUs (AMD EPYC, Intel Xeon).", "single points in HSE06, DD-PBE0, HISS, with the search for lower states, in our DFT code (175 atoms): 781 s on 16 vCPUs (AMD EPYC).", "HSE06 relaxation and single point, in our DFT code (175 atoms): 1,379 s on 16 vCPUs (Intel Xeon)."]}